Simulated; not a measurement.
{"material": "amorphous Sn₁₃Se₈₇", "family": "infrared chalcogenide glasses", "design": {"base": "Se", "second": "Sn", "second_percent": 13, "third": null, "third_percent": 0, "fourth": null, "fourth_percent": 0}, "nominal_atomic_percent": {"Se": 87.0, "Sn": 13.0}, "method": "One cell of this glass, which learned potentials quenched from the melt and DFT then relaxed. One cell's values scatter about the glass's. The melts were cooled under a load, which was chosen to bring six trial glasses near their measured densities. So fast a quench leaves more disorder than a real glass has, and the composition may really crystallise or unmix. VASP then calculated the cells in r²SCAN+rVV10 at one k-point, without spin. A learned potential proposes how the ions follow a strain or a field, and directions in which it slides are pinned. That can leave one cell's modulus a fifth too high. The moduli are Voigt's averages, an upper bound. Neighbours are counted within 0.4 Å of the sum of their covalent radii but not across four-membered rings, and their means are over the atoms. The mean bond length averages each kind of bond's median. The formation energy is from the elements' crystals and molecules, with no correction. The electrons' responses are plain r²SCAN's. The spectrum is of independent electrons on a finer mesh, with the empty bands raised by HSE06's shift. Tauc's line is fitted where α is 100,000 to 400,000 per cm. The index is at 1550 nm, from that spectrum alone. The index leaves out the defects' absorption, below the Tauc gap or under 0.25 eV in r²SCAN. A nearly gapless cell's index can be a fifth from the others'.", "check_against_measurements": {"summary": "Against measurements on chalcogenide films and glasses, this method's mean error, and its root-mean-square error in a change, were: density 3% low and 4% (32 cases, and 1 with no value); Young's modulus 14% low and 20% (32 cases); index 7% high and 11% (18 cases); dielectric constant κ 4% high and 24% (8 cases, and 2 with no value); Tauc gap 22% low and 29% (27 cases). Over amorphous materials of all sorts, they were 1% high and 2% for 50 bond lengths, and 1% high and 13% for 53 coordination numbers. Between like materials the Tauc gap did no better than predicting no change. There were too few cases to judge dielectric constant κ. No formation energy or thermal conductivity was compared.", "properties": {"density": {"bar": "met", "least_change_taken_as_resolved": "10%"}, "Young's modulus": {"bar": "missed, with an error in a change of 20%, against a bar of 13% and 44% for predicting no change", "least_change_taken_as_resolved": "22%"}, "refractive index": {"bar": "missed, with an error in a change of 11%, against a bar of 3.5% and 22% for predicting no change", "least_change_taken_as_resolved": "13%"}, "mean bond length": {"bar": "missed, with an error in a change of 2.7% among films, against a bar of 2% and 22% for predicting no change", "least_change_taken_as_resolved": "4%"}, "mean coordination number": {"bar": "missed, with an error in a change of 13% (15% among films), against a bar of 10% and 69% for predicting no change", "least_change_taken_as_resolved": "17%"}}, "failed": {"Tauc gap, between like materials": "an error in a change of 29%, against a bar of 9% and 24% for predicting no change"}}, "atoms_in_the_cell": {"Se": 87, "Sn": 13}, "density_g_per_cm3": 4.414, "youngs_modulus_gpa": 14.821, "mean_coordination": 2.26, "mean_bond_length_angstrom": 2.46, "formation_energy_ev_per_atom": -0.045, "static_dielectric_constant": 9.374, "refractive_index": 2.693, "tauc_gap_ev": 1.515, "bulk_modulus_gpa": 11.094, "shear_modulus_gpa": 5.801, "electronic_dielectric_constant": 7.101, "hse06_gap_between_levels_at_gamma_ev": 1.605, "failures": [], "structure_from_the_learned_potential": {"cubic_cell_side_angstrom": 14.629, "positions_angstrom": {"Se": [[9.643, 3.973, 9.954], [1.375, 10.652, 0.517], [2.366, 13.547, 2.427], [13.831, 14.023, 12.467], [2.535, 6.783, 9.673], [6.89, 2.886, 5.409], [7.999, 10.165, 10.533], [3.307, 2.861, 4.245], [13.251, 0.215, 2.153], [1.117, 12.423, 9.219], [7.242, 12.853, 8.355], [4.038, 4.752, 3.064], [4.634, 11.047, 10.062], [2.233, 1.918, 2.362], [10.214, 10.485, 10.023], [7.326, 13.292, 12.395], [1.111, 10.238, 5.068], [2.352, 2.187, 12.688], [12.324, 6.613, 5.963], [11.698, 0.609, 6.074], [0.679, 0.322, 6.073], [6.614, 1.312, 1.522], [14.449, 8.962, 3.487], [2.643, 3.499, 8.965], [5.692, 13.853, 1.04], [4.067, 0.753, 13.365], [4.509, 9.456, 11.89], [7.41, 10.557, 3.166], [13.122, 11.884, 6.37], [10.319, 0.591, 13.38], [3.498, 4.154, 12.042], [0.453, 3.851, 8.229], [6.053, 9.352, 6.505], [10.817, 8.644, 13.766], [9.404, 14.024, 11.591], [10.762, 8.111, 4.979], [4.233, 13.883, 3.778], [11.1, 13.079, 6.789], [13.649, 10.131, 12.469], [14.571, 7.325, 0.17], [5.51, 5.917, 6.5], [8.973, 11.644, 4.636], [4.958, 11.079, 5.338], [7.84, 7.928, 11.415], [11.852, 1.804, 8.095], [12.508, 13.918, 10.553], [7.978, 11.331, 13.562], [10.69, 5.662, 11.115], [2.879, 11.188, 2.152], [13.976, 4.207, 10.273], [7.606, 6.506, 7.408], [1.812, 6.385, 6.026], [13.67, 0.857, 9.175], [1.251, 5.848, 13.513], [9.741, 2.707, 3.614], [10.328, 4.121, 5.401], [6.552, 2.078, 11.331], [3.221, 11.593, 6.922], [11.125, 13.455, 0.067], [12.084, 4.615, 12.764], [7.309, 4.061, 10.413], [4.512, 0.65, 7.796], [4.624, 4.658, 14.017], [13.085, 7.767, 7.827], [5.576, 7.669, 10.827], [13.877, 11.095, 8.393], [4.024, 8.466, 3.256], [12.985, 2.091, 0.759], [8.478, 5.806, 13.858], [5.997, 8.864, 0.367], [11.277, 5.986, 2.164], [9.889, 13.576, 2.053], [5.135, 3.653, 6.939], [13.363, 8.374, 10.956], [10.254, 9.638, 7.805], [8.497, 3.654, 0.088], [2.239, 9.029, 9.114], [2.972, 1.207, 9.482], [4.03, 13.041, 11.056], [6.949, 0.598, 5.429], [8.306, 0.02, 7.35], [9.847, 9.204, 1.208], [1.997, 5.371, 2.068], [2.64, 11.776, 13.308], [13.678, 3.591, 4.488], [4.283, 7.464, 1.119], [7.127, 6.318, 3.354]], "Sn": [[0.198, 1.42, 3.805], [1.752, 7.323, 3.684], [7.983, 7.405, 1.202], [0.654, 12.0, 11.714], [12.143, 6.544, 14.471], [6.182, 2.578, 13.889], [7.775, 12.322, 1.286], [3.062, 14.05, 6.061], [8.116, 10.832, 6.939], [11.942, 3.557, 2.6], [8.923, 6.306, 5.161], [0.813, 8.556, 7.018], [0.43, 6.391, 11.143]]}}, "structure_relaxed_by_dft": {"cubic_cell_side_angstrom": 14.683, "positions_angstrom": {"Se": [[9.251, 3.862, 10.079], [1.245, 10.464, 0.8], [2.314, 13.648, 2.391], [13.916, 13.934, 12.642], [2.443, 6.664, 9.744], [7.28, 2.94, 5.856], [8.268, 10.323, 10.694], [3.617, 2.972, 4.19], [13.521, 0.407, 2.096], [1.158, 12.226, 9.448], [7.193, 12.82, 8.382], [4.147, 4.96, 3.015], [5.235, 11.689, 11.626], [2.522, 1.988, 2.338], [10.44, 10.458, 9.942], [7.721, 13.439, 12.584], [1.109, 10.216, 5.151], [1.999, 1.856, 12.382], [12.318, 6.588, 5.998], [11.692, 0.612, 6.322], [0.739, 0.407, 6.009], [6.111, 1.186, 1.612], [14.473, 8.966, 3.556], [2.52, 3.642, 8.764], [5.635, 13.731, 0.773], [3.185, 14.667, 12.99], [4.244, 9.49, 11.751], [7.51, 10.761, 3.188], [13.268, 11.956, 6.542], [10.625, 0.793, 13.299], [3.447, 3.748, 12.018], [0.274, 3.832, 8.151], [6.127, 9.399, 6.417], [10.772, 8.566, 13.65], [9.753, 14.078, 11.611], [10.887, 8.167, 4.879], [4.227, 13.846, 3.721], [11.207, 13.092, 6.981], [13.56, 10.076, 12.562], [14.492, 7.066, 0.089], [5.698, 5.993, 6.356], [9.048, 11.863, 4.692], [4.973, 11.163, 5.352], [7.64, 8.06, 11.164], [11.964, 1.719, 8.384], [12.734, 13.78, 10.632], [8.411, 11.478, 13.77], [10.433, 5.595, 11.056], [2.75, 11.207, 2.389], [13.89, 4.126, 10.22], [7.806, 6.598, 7.278], [1.85, 6.357, 5.985], [13.862, 0.684, 9.252], [0.996, 5.516, 13.449], [10.039, 2.6, 3.518], [10.358, 4.112, 5.3], [6.69, 1.773, 11.898], [3.28, 11.675, 7.024], [11.2, 13.818, 0.166], [11.858, 4.533, 12.669], [6.983, 3.788, 10.728], [4.604, 0.765, 7.548], [4.286, 4.29, 14.126], [13.136, 7.727, 7.865], [5.564, 8.344, 10.135], [13.952, 10.977, 8.52], [3.974, 8.587, 3.183], [13.333, 2.291, 0.681], [8.257, 5.955, 13.989], [6.005, 9.253, 0.379], [11.324, 6.028, 2.136], [9.811, 14.127, 2.024], [5.25, 3.763, 6.946], [13.311, 8.34, 10.987], [10.261, 9.605, 7.722], [8.347, 3.99, 0.592], [2.207, 8.931, 9.167], [3.05, 1.366, 9.2], [3.829, 13.421, 10.904], [7.316, 0.657, 5.498], [8.402, 14.595, 7.516], [10.029, 9.248, 1.096], [2.069, 5.442, 1.995], [2.547, 11.307, 13.619], [13.912, 3.745, 4.447], [4.317, 7.714, 0.971], [7.116, 6.628, 3.34]], "Sn": [[0.434, 1.59, 3.738], [1.764, 7.342, 3.653], [7.935, 7.718, 1.168], [0.648, 11.85, 11.951], [12.016, 6.434, 14.394], [6.36, 2.743, 14.256], [7.869, 12.557, 1.339], [3.069, 14.07, 5.995], [8.16, 10.897, 6.916], [12.185, 3.64, 2.546], [9.037, 6.375, 4.99], [0.825, 8.468, 7.044], [0.284, 6.305, 11.111]]}}, "run_times": ["melt and quench on a learned NEP in LAMMPS, and an anneal on PET-MAD-S 1.6, 6 runs (100 atoms): 993 to 1,337 s each on 4 vCPUs (AMD EPYC, Intel Xeon).", "r²SCAN+rVV10 relaxation in VASP, 6 runs (100 atoms): 305 to 1,516 s each on 16 vCPUs (AMD EPYC, Intel Xeon).", "r²SCAN response to a field in VASP, with no result: 118 s on 16 vCPUs (AMD EPYC).", "r²SCAN+rVV10 elastic constants in VASP, 6 runs (100 atoms): 711 to 1,106 s each on 16 vCPUs (AMD EPYC, Intel Xeon).", "HSE06 levels in VASP, 4 runs (100 atoms): 170 to 297 s each on 16 vCPUs (AMD EPYC, Intel Xeon).", "r²SCAN optical spectrum in VASP, 4 runs (100 atoms): 382 to 785 s each on 16 vCPUs (AMD EPYC).", "r²SCAN response to a field in VASP, 3 runs (100 atoms): 1,708 to 2,607 s each on 16 vCPUs (AMD EPYC).", "r²SCAN+rVV10 force constants in VASP, 3 runs (100 atoms): 370 to 647 s each on 16 vCPUs (AMD EPYC)."]}